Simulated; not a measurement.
{"formula": "BaYCuTe2Se", "space_group": "Cmcm", "property": "large polarons", "method": {"name": "r²SCAN+rVV10, by Fröhlich's model and Feynman's solution of it, from the band masses, the Born charges and the vibrations at Γ, with the response to a field in r²SCAN", "program": "dft", "known_error": "In our tests on six simple semiconductors and halides, the electrons' coupling lay within 20% of the value that follows from measurements in five (listed by Devreese, arXiv:cond-mat/0004497) and was half of it in CuCl (whose measured phonon we took from memory), and holes, edges of d or f bands and compounds of Pb, Bi or Po weren't tested."}, "notes": ["Spin–orbit coupling is left out. Where an edge is made of the levels of Te or Se, other than s levels, it can change that carrier's mass severalfold, and the other values change with the mass.", "Masses are in electron masses, at the polar phonons' energy from each band edge, and α is the Fröhlich coupling. The model leaves out short-range forces, which can trap a carrier whatever its α.", "Here k is in the reciprocal vectors of the cell that is given.", "The remaining notes are on the crystal's structure and ground state.", "r²SCAN+rVV10 puts Cu's and Ag's filled d levels too high, so such a compound's gap is typically 0.6 to 1.1 eV too narrow, and can close.", "With spin–orbit coupling a gap in r²SCAN+rVV10 is usually too narrow, so it needn't be nearer the real one than the gap without."], "caution": "Some of these results are doubtful; see the notes after them.", "values": {"electron_frohlich_coupling": 1.03, "electron_polaron_binding_meV": 22, "electron_polaron_mass_m_e": 0.56, "hole_frohlich_coupling": 1.04, "hole_polaron_binding_meV": 22, "hole_polaron_mass_m_e": 0.51, "mean_longitudinal_polar_phonon_meV": 21}, "structure": {"cell": {"a": 4.327, "b": 14.663, "c": 10.849}, "sites": [["Ba", "4c", 0, 0.2693, 0.25], ["Y", "4a", 0, 0, 0], ["Cu", "4c", 0, 0.5293, 0.25], ["Te", "8f", 0, 0.3595, 0.5609], ["Se", "4c", 0, 0.9383, 0.25]], "relaxed_in": "r²SCAN+rVV10", "starting_structure": "a calculated one from the Open Quantum Materials Database"}, "ground_state": {"method": "r²SCAN+rVV10", "program": "dft", "energy_above_hull_meV_per_atom": 0, "magnetic_order": "none"}, "notes_on_the_results": {"notes": ["ε∞ is 7.89 and ε₀ is 14.5, and 1/ε∞ − 1/ε₀, as a mean over directions, is 0.0578. The longitudinal polar modes that screen most lie between 13 and 26 meV.", "Electrons, at the zone-boundary point k = (0, 1, 0): the conductivity mass is 0.46, and α uses ⟨√m⟩² = 0.49. Summed over the polar modes, α is 1.03, and with a mean phonon of 21 meV the length √(ħ/2mω) is 19.2 Å. The polaron is bound by 22.2 meV, and its mass is 0.56.", "Holes, at Γ: the conductivity mass is 0.41, and α uses ⟨√m⟩² = 0.48. Summed over the polar modes, α is 1.04, and with a mean phonon of 21 meV the length √(ħ/2mω) is 19.3 Å. The polaron is bound by 22.2 meV, and its mass is 0.51. With the band's anisotropy, the coupling is taken to add to the polaron's mass as α = 1.28 would in a round band. By direction and band, the masses run from about 0.18 to 1.3 or more, so one mass stands for them only roughly.", "With so narrow a calculated gap, ε∞ and a light band's mass can be far off, and the polarons' values with them."]}, "run_times": {"this_property": ["r²SCAN+rVV10 finite-difference Γ-point phonons with their ground state (12 atoms, 80 k-points): 83 s on 16 vCPUs (AMD EPYC).", "r²SCAN DFPT permittivity and Born charges with their ground state (12 atoms, 80 k-points, 240-point k-mesh for the density and further k-points of its own for the field's response): 2.0 min on 16 vCPUs (AMD EPYC).", "r²SCAN+rVV10 single point with band energies, 2 runs (12 atoms, 80 k-points, bands at 56 k-points): 11 to 14 s each on 16 vCPUs (AMD EPYC).", "Together these used 61 vCPU-minutes."]}}